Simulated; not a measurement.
{"formula": "HfP2O7", "space_group": "Pnnm", "property": "refractive index and optical absorption", "method": {"name": "r²SCAN by independent particles, moved to HSE06's gap, without excitons, local fields, phonons or spin–orbit coupling", "program": "dft", "known_error": "In our tests on 54 crystals with direct gaps over 1.2 eV, it missed the refractive index measured below the gap by 3% on average, while Abbe numbers were about a quarter too high, and absorption near the edge was often only half the measured."}, "notes": ["The onsets share the error of HSE06's gap. In our tests on 19 crystals other than halides to which it gave over 6 eV, HSE06 missed the measured gap, mostly an edge of absorption, by 0.65 eV on average, and was usually too narrow.", "The remaining notes are on the crystal's structure and ground state.", "The gap in r²SCAN is typically 20 to 30% too narrow, by our tests."], "caution": "The crystal's structure or ground state is in some doubt; see the notes after the results.", "structure": {"cell": {"a": 6.773, "b": 8.443, "c": 5.412}, "sites": [["Hf", "2a", 0, 0, 0], ["P", "4g", 0.1895, 0.3927, 0], ["O", "2c", 0, 0.5, 0], ["O", "4g", 0.1194, 0.223, 0], ["O", "8h", 0.1971, 0.9326, 0.268]], "relaxed_in": "r²SCAN", "starting_structure": "a guess, made by putting other elements into another crystal's structure, and relaxing or resizing it with learned potentials"}, "values": {"refractive_index_at_long_wavelengths": 1.58, "electronic_permittivity": 2.49, "refractive_index_at_589_nm": 1.59, "refractive_index_at_589_nm_by_polarisation": {"along a": 1.58, "along b": 1.59, "along c": 1.6}, "birefringence_at_long_wavelengths": 0.018, "birefringence_at_589_nm": 0.019, "abbe_number": 59, "onset_of_direct_absorption_at_1_per_μm_eV": 7.27, "onset_above_band_gap_eV": 0.49, "onset_of_direct_absorption_at_10_per_μm_eV": 7.44, "direct_absorption_at_589_nm_per_μm": 0, "efficiency_of_an_ideal_solar_cell_0.5_μm_thick_by_direct_absorption_percent": 0.0}, "ground_state": {"method": "r²SCAN", "program": "dft", "energy_above_hull_meV_per_atom": 20, "magnetic_order": "none"}, "notes_on_the_results": {"notes": ["Every transition is moved up by 1.20 eV, which makes the least direct gap 6.79 eV, as in HSE06. That is also its band gap.", "The transition across r²SCAN's least direct gap, at Γ, is forbidden or nearly so: its Kane energy 2|p|²/m is under 0.01 eV. The first transition at that point whose mean Kane energy is 1 eV or more lies 0.47 eV higher.", "Direct absorption that is under 1 per μm, but can still matter in a thick piece, begins at the least direct gap of 6.79 eV.", "Some polarisation reaches 1 per μm at 7.25 eV, and at 7.37 eV all of them do, a spread of 0.12 eV. By axis, it is first reached at 7.33 eV along a, 7.37 eV along b and 7.25 eV along c.", "Up to 14 eV, the mean ε₂, smoothed by 0.1 eV, has peaks of 3.7 at 8.0 eV, 1.6 at 9.3 eV and 2.1 at 12.8 eV.", "The remaining notes are on the crystal's structure and ground state.", "The crystal lies 20 meV per atom above another structure of this formula, one from the Materials Project in space group P2_1/c."]}, "run_times": {"this_property": ["HSE06 single point with band energies (20 atoms, 24 k-points, bands at 5 k-points): 19 s on 16 vCPUs (AMD EPYC).", "r²SCAN single point with independent-particle optics (20 atoms, 60 k-points, 157 bands, k·p interpolation between the k-points): 91 s on 4 vCPUs (AMD EPYC).", "r²SCAN single point with independent-particle optics (20 atoms, 60 k-points, 1 k-point for the optics, 54 empty bands): 22 s on 4 vCPUs (AMD EPYC).", "Together these used 13 vCPU-minutes."]}}